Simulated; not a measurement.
{"formula": "HfO2", "space_group": "Pbca", "property": "core-level shift in X-ray photoemission", "of": {"line": "Hf 4f", "reference": "hafnium, in space group 194"}, "method": {"name": "r²SCAN without spin–orbit coupling, with a core electron taken out of one atom in a supercell of 96 atoms, and the valence electrons relaxed (ΔSCF). Our own script subtracts the reference crystal's result", "program": "VASP 6.6.1, with our DFT code and pydefect 0.10.1 for a charged supercell's images", "known_error": "In our tests on 16 lines of oxides with a gap, 11 shifts were 0.4 to 1.5 eV above the measured ones, by 1.1 on average, and the others, which were Ti's and those of the narrow-gap Bi₂O₂Se, were up to 0.8 below them."}, "notes": ["The hole leaves the supercell charged. The screening part includes a correction of +0.43 eV for its periodic images, with the electrons' permittivity of 4.6 to 4.8 that our DFT code gives in r²SCAN.", "Counted from the valence band's top, as the known error's measurements of such crystals are too, a shift tells as much of that top as of the atom's charge. Counted from the Fermi level, as most spectra are, the line would lie higher by up to that top's real distance from the conduction band. The top is r²SCAN's, whose error differs between kinds of state, so a small shift between two crystals with unlike tops may be the functional's.", "A positive shift is a higher binding energy than the reference's. The initial-state part is from the level's depth in the ground state, and the screening part is positive where the hole is screened less well than in the reference. Satellites, vibrations and surfaces are left out.", "The level's depth is from the crystal's own cell, and the screening part from two runs of the supercell with the same settings, with the hole and without. There the hole's atom is a species of its own, and the others may have softer PAW files.", "The reference was calculated at its measured structure.", "The remaining notes are on the crystal's structure and ground state.", "The measured crystal that matches it was made under high pressure, and may be only metastable at normal pressure.", "A real form can lie above another if it is made at high pressure or temperature. DFT can also misrank two forms, as r²SCAN puts rutile above anatase, and hcp Co above bcc.", "The gap in r²SCAN is typically 20 to 30% too narrow, by our tests."], "values": {"binding_energy_from_the_valence_band_top_eV": 14.24, "binding_energy_shift_eV": 0.04, "initial_state_part_eV": -1.86, "screening_part_eV": 1.91, "counted_from": "the valence band's top", "reference_counted_from": "the Fermi level"}, "structure": {"cell": {"a": 5.063, "b": 10.012, "c": 5.23}, "sites": [["Hf", "8c", 0.2453, 0.1155, 0.0351], ["O", "8c", 0.0023, 0.0229, 0.7385], ["O", "8c", 0.1275, 0.7102, 0.3742]], "relaxed_in": "r²SCAN", "starting_structure": "a measured one from the Crystallography Open Database"}, "ground_state": {"method": "r²SCAN", "program": "our DFT code", "energy_above_hull_meV_per_atom": 15, "magnetic_order": "none"}, "notes_on_the_results": {"notes": ["The remaining notes are on the crystal's structure and ground state.", "The crystal lies 15 meV per atom above another structure of this formula, a measured one (COD 1528988) in space group P2_1/c."]}, "run_times": {"this_property": ["Our DFT code, r²SCAN DFPT permittivity and Born charges with their ground state (24 atoms, 48 k-points, further k-points of its own for the field's response): 28 s on 16 vCPUs (AMD EPYC).", "pydefect, image-charge correction: 2 s on 4 vCPUs (AMD EPYC).", "Its runs, timed or not, include those on its reference."]}}